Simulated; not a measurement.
{"defect": "a vacancy of Si", "passivant": "4 H", "place": "2.7 Å into the Si from interface 1, Si(001) under SiO₂", "stack": "SiO₂ on Si(001) (model 2)", "series": ["H at one Si vacancy (at Si114, a vacancy of Si) in a stack of SiO₂ on Si(001) (model 2), by the number of passivating atoms"], "model": "The clean cell has 257 atoms and is 12.2 × 12.2 Å in the plane. It repeats 18 Å of Si and 12 Å of amorphous SiO₂, with no vacuum. In the plane the Si has r²SCAN's lattice constant (a = 5.444 Å). The film is one small, fully bonded network of about 2.2 g/cm³, which stands in for the glass. The channel's atoms with one, two and three bonds to O number 5, 4 and 3 at interface 1, and 3, 4 and 5 at interface 2. The cell is one of 48 networks that were annealed by switching bonds under a model of springs, with six H atoms on chosen sorts of site. The learned potential PET-MAD relaxed the lowest, and r²SCAN chose among eight for a low energy, a clean gap, a small field in the channel and a usual density. The cell was aged until 47 anneals and pushes with PET-MAD proposed nothing that r²SCAN put 0.01 eV lower. r²SCAN then relaxed its atoms and its period. A real interface has many local structures, and this is only one.", "method": "Plane-wave PAW DFT in our DFT code, with waves that fade out about a cutoff of 510 eV and end at 561, the one k-point (¼, ¼, ¼) and 0.01 eV of Gaussian smearing. The meta-GGA r²SCAN and the screened hybrid HSE06 each relaxed all the atoms, at a fixed lattice. The learned potential PET-MAD, which knows no charge, relaxed 74 starts of the bare defect and 62 with the passivant, and proposed their forms. Rough neutral single points, and then the relaxed states' orbitals, suggested which charges could be stable with the Fermi level between about -0.3 and 1.4 eV on HSE06's scale below. No charge past ±4 was tried, nor past ±2 in a cell that differs from the clean one only by an O atom or an added H. r²SCAN relaxed the likeliest forms, and any that were built by rule, with the charge +4, +3, +2, +1, 0, −1, −2, −3 or −4 when bare and +2, +1 or 0 with the passivant. In each charge that the bare defect or the passivated one held, it also relaxed any new form among the lowest two that another learned potential found from those forms and 32 or more distortions. For the bare and the passivated defect that search had two rounds, whose starts and forms are counted together, repeats included. The second had more and other distortions, and handed up to twice as many forms to r²SCAN. HSE06 relaxed the lowest of them, and further starts. Each charge's lowest state was then solved again with a free spin and a search for lower electronic states. A charge counts only if it stays at the defect, and its periodic images are removed by this study's own solution of Komsa and Pasquarello's model for layered dielectrics. The single points are only of the charges that HSE06 holds. So small a cell can't show a shallow level. A layer's band edges are calculated apart, in the same functional on a k-mesh, and lined up by the potential at its inner atoms. They are the bulk material's, and lack a thin layer's confinement, though a monolayer's are those of the lone sheet. A crystal's have r²SCAN's shift from spin–orbit coupling, which nothing else has, and a glass's lie in the tails of its bands. No energy has vibrations or temperature.", "known_errors": "Against 10 measured activation energies of H₂'s reaction with dangling bonds and of the H's loss, with zero-point terms, HSE06 was 0.35 eV off on average (16% of their size). That missed our marks, but beat predicting no change between like cases. The others' mean misses were: HISS 0.36 eV (17%), r²SCAN 0.39 eV (18%). At the Si and Ge of a channel, its barriers counted from H₂ in the gas were on average 0.33 eV too low (21%), and its energies to free an H atom 0.48 eV too high (18%). Some of the measured barriers count from H₂ dissolved in the oxide, which could move that first error by 0.1 eV (6%) either way. Those are all in Si, SiGe, SiC or SiO₂, and no other material's, passivant's or step's energy was checked. r²SCAN's anharmonic X–H stretches were on average 2.6% from 12 measured ones, some of them on free surfaces. That failed our check, as it did no better between like cases than predicting no change. Against 10 measured levels of dangling bonds at Si and SiC under SiO₂, HSE06 was 0.58 eV off on average (28% of the gap). That failed our check, as it did no better between like cases than predicting no change. On Si its +1/0 levels were on average 0.31 eV too low (28%), and its 0/−1 levels 0.13 eV too high (12%). On SiC those of a C adatom over a second-layer C, which may not be the measured centre, were 2.01 eV too high (62%). Against 46 measured levels of main-group defects in bulk crystals, placed in the middle of such stacks' channels, HSE06 gave a value for 43, and was 0.13 eV off on average (7% of the gap). That missed our marks, but beat predicting no change between like cases. Against 24 measured levels of transition metals placed likewise, HSE06 was 0.18 eV off on average (13% of the gap). That passed our check. Against 9 measured levels in insulators, which are less surely assigned, HSE06 gave a value for 7, and was 0.54 eV off on average (8% of the insulator's calculated gap), mostly too low. That missed our marks, but beat predicting no change between like cases. Against 36 measured valence offsets at insulators, HSE06 was 0.73 eV off on average (36% of their size), mostly too low. That missed our marks, but beat predicting no change between like cases. HSE06's isotropic hyperfine couplings were a median of 22% from 9 measured ones. That missed our marks, but beat predicting no change between like cases. This stack's HSE06 barrier for holes from Si into amorphous SiO₂, as a mean over its interfaces, is 0.73 eV (16%) under the median of 4 laboratories' measurements. This stack's HSE06 barrier for electrons from the valence edge of Si into amorphous SiO₂, as a mean over its interfaces, is 0.51 eV (12%) under the median of 2 laboratories' measurements. A 4×4 k-mesh moved r²SCAN's formation energies of seven defects by up to 0.03 eV (about 1%) in a stack on Si that is 12 Å wide, and a Si vacancy's by 0.18 eV (about 5%) in one of 11 Å. The search for forms had one round unless the method says two, and it can miss a lower one, above all in a glass. After one round, a harder search put some charge over 0.1 eV lower in r²SCAN in 18 of 70 random defects, by 0.55 eV on average (19% of those formation energies) and up to 1.3. After two, a third round did so in 8 of 50 others, by 0.47 eV on average (23% of those formation energies) and up to 1.0. A state with fewer than two unpaired electrons had our DFT code's light search for lower electronic states, and its standard one lowered none of 180 such states. In 139 defects, VASP's r²SCAN levels on the same structures differed by 0.02 eV on average (0.8% of the first layer's HSE06 gap). In 73 cases drawn at random, a wider search from another seed found a passivated form over 0.1 eV lower in r²SCAN for 21, by up to 3.44 eV (74% of its binding energy). In 69 cases, VASP's r²SCAN binding energy on the same structures differed by 0.03 eV on average (0.5%).", "notes": ["The lone interstitial: In HSE06's charge +1 it brings the new bonds Si45–H258 and Si54–H258. In HSE06's charge −1 it brings the new bond Si54–H258.", "Bare: In HSE06 these atoms have left their sites in the clean stack, by up to 4.1 Å: in charge +2, +1, 0, −1 and −2, O238. The energies and levels of such a charge include that rearrangement.", "Bare: In HSE06's charge +2 the defect's rebonding has left Si5 short of a bond, about 4 Å away and 1.5 Å into the Si from interface 1, Si(001) under SiO₂. A carrier on such an atom counts as staying at the defect, but the place given and the model of the images don't follow it there. ", "Bare: At a level outside the gap of Si, one of the two charges would in time give its carrier to those bands. It stays at the defect here, since this thin cell's gap is wider or its own atoms hold it.", "With the passivant: Other charges were tried only in r²SCAN, which gave none that HSE06 took up. This cell can't show a shallow level.", "The interstitial H that some binding energies count from isn't at the named place in every charge. In HSE06 its charge −1 lies 8.9 Å into the Si."], "conventions": "Edges, levels and orbitals count from each functional's own valence edge of Si, where that layer comes nearest to the bare defect, though a lone interstitial inside that layer counts from the edge at its own place. A built-in field makes that edge vary with depth, which moves any energy that changes the charge. A binding energy is what it takes to remove the passivant, and a reaction energy is negative where passivation gives energy off. An energy at an edge or at mid-gap has the Fermi level there in Si, and each defect in its lowest held charge. Atoms keep their numbers in the clean stack, added ones follow those, and z runs across the layers. Each near atom is at its periodic image nearest the defect, so a bond may cross the cell's edge. An IAO charge is an atom's charge in our DFT code's intrinsic atomic orbitals.", "band_edges_eV": {"HSE06": {"Si": {"valence": 0.0, "conduction": 1.13}, "amorphous SiO₂": {"valence": -3.76, "conduction": 3.71}}, "HISS": {"Si": {"valence": 0.0, "conduction": 1.41}, "amorphous SiO₂": {"valence": -4.24, "conduction": 4.31}}, "TASK": {"Si": {"valence": 0.0, "conduction": 1.0}, "amorphous SiO₂": {"valence": -3.48, "conduction": 5.02}}, "r²SCAN": {"Si": {"valence": 0.0, "conduction": 0.76}, "amorphous SiO₂": {"valence": -3.16, "conduction": 3.2}}, "G₀W₀ from HSE06, in the bulk crystal, on HSE06's scale, with no like correction to the defect's levels": {"known_error": "G₀W₀'s edges aren't shown to be better than the hybrids'. It has no vertex terms or vibrations, its gap of Si is 1.41 eV, or 26% over the 1.12 measured at room temperature, and a start from r²SCAN made seven crystals' gaps 6 to 15% narrower.", "Si": {"valence": -0.55, "conduction": 0.86}}}, "binding_energy_eV": {"against 4 free H atoms": {"with both in charge 0": {"HSE06": 10.82, "HISS": 11.32, "r²SCAN": 11.11}, "at the valence edge": {"HSE06": 10.74, "HISS": 10.92, "r²SCAN": 11.11}, "at mid-gap": {"HSE06": 10.82, "HISS": 11.32, "r²SCAN": 11.1}, "at the conduction edge": {"HSE06": 10.33, "HISS": 10.71, "r²SCAN": 10.72}}, "against 4 separate atoms of interstitial H, as found at one place 7.0 Å into the Si": {"at the valence edge, where HSE06 gives that the charge +1": {"HSE06": 5.03, "r²SCAN": 5.89}, "at mid-gap, where HSE06 gives that the charge +1": {"HSE06": 7.36, "r²SCAN": 7.39}, "at the conduction edge, where HSE06 gives that the charge −1": {"HSE06": 6.23, "r²SCAN": 6.81}}}, "effect on the gap of Si": {"bare, it has a deep level in the gap; with the passivant, it is neutral across the gap": ["HSE06", "HISS", "r²SCAN"]}, "lowest_held_charges_as_the_Fermi_level_rises_through_that_gap": {"bare": {"HISS": ["+1", "0", "−1"], "TASK": ["0", "−1"], "r²SCAN": ["0", "−1"]}, "passivated": {"HSE06": ["0"], "HISS": ["0"], "r²SCAN": ["0"]}}, "charge_transition_levels_eV": {"bare": {"+1/0": {"HSE06": 0.08, "HISS": 0.4, "TASK": -0.12, "r²SCAN": -0.05}, "0/−1": {"HSE06": 0.64, "HISS": 0.8, "r²SCAN": 0.36}, "−1/−2": {"HSE06": 1.17, "HISS": 1.51, "TASK": 1.05, "r²SCAN": 0.93}}, "passivated": "No deep level was found."}, "agreement_of_the_functionals": {"spread_of_the_binding_energy_at_mid-gap": "0.50 eV, or 5% of HSE06's binding energy", "all_give_the_reaction_with_the_elements_one_sign": true, "all_give_one_effect_on_the_gap": true}, "bare_at_mid-gap_in_HSE06": [{"charge": "0", "net_spin_moment_mu_B": 0, "atoms": [{"atom": "Si102", "bonds_angstrom": {"Si91": 2.331, "Si111": 2.359, "Si94": 2.459, "Si128": 2.512}, "bond_angles_degrees": [89.2, 97.8, 104.4, 104.7, 114.0, 145.8], "iao_charge": 0.01, "iao_charge_in_the_clean_stack": -0.01}, {"atom": "Si104", "bonds_angstrom": {"Si95": 2.313, "Si113": 2.382, "Si93": 2.491}, "bond_angles_degrees": [100.4, 102.0, 109.9], "iao_charge": -0.02, "iao_charge_in_the_clean_stack": 0.0}, {"atom": "Si128", "bonds_angstrom": {"Si119": 2.395, "Si131": 2.397, "Si5": 2.399, "Si102": 2.512}, "bond_angles_degrees": [83.7, 95.4, 102.3, 110.3, 119.9, 140.9], "iao_charge_in_the_clean_stack": 0.49}, {"atom": "Si168", "bonds_angstrom": {"Si122": 2.325, "Si115": 2.394, "Si127": 2.543}, "bond_angles_degrees": [103.6, 108.8, 110.6], "iao_charge": -0.21, "iao_charge_in_the_clean_stack": -0.21}, {"atom": "Si5", "bonds_angstrom": {"O226": 1.632, "O238": 1.632, "Si111": 2.362, "Si128": 2.399}, "bond_angles_degrees": [91.8, 98.0, 113.7, 115.5, 116.3, 123.1], "iao_charge": 1.07, "iao_charge_in_the_clean_stack": 1.03}, {"atom": "Si120", "bonds_angstrom": {"O238": 1.623, "O256": 1.658, "Si109": 2.342, "Si107": 2.355}, "bond_angles_degrees": [102.4, 107.7, 107.9, 111.7, 112.1, 114.2], "iao_charge": 1.05, "iao_charge_in_the_clean_stack": 0.48}, {"atom": "O238", "bonds_angstrom": {"Si120": 1.623, "Si5": 1.632}, "bond_angles_degrees": [143.7], "iao_charge": -0.89, "iao_charge_in_the_clean_stack": -0.89}], "distances_across_the_defect_angstrom": {"Si102–Si128": 2.51, "Si104–Si168": 3.07, "Si102–Si168": 3.27, "Si128–Si168": 3.48, "Si104–Si128": 3.59, "Si102–Si104": 3.64}, "new_bonds_angstrom": {"Si5–Si128": 2.4, "Si102–Si128": 2.51, "Si120–O238": 1.62}, "broken_bonds_angstrom": {"Si5–Si120": 3.09, "Si128–O238": 3.4}, "largest_move_of_a_host_atom_angstrom": {"within 5 Å": 0.78, "beyond": 2.41}, "localised_orbitals": [{"eV": 0.89, "spin": "both", "filling": 0.0, "share_on_the_near_atoms": 0.67, "largest_shares": {"Si168": 0.19, "Si104": 0.19, "Si93": 0.06, "Si115": 0.05}}], "included_correction_for_periodic_images_eV": 0.0}], "passivated_in_HSE06": [{"charge": "0", "net_spin_moment_mu_B": 0, "atoms": [{"atom": "H258", "bonds_angstrom": {"Si102": 1.47}, "iao_charge": -0.09}, {"atom": "H259", "bonds_angstrom": {"Si104": 1.484}, "iao_charge": -0.09}, {"atom": "H260", "bonds_angstrom": {"Si128": 1.474}, "iao_charge": -0.14}, {"atom": "H261", "bonds_angstrom": {"Si168": 1.493}, "iao_charge": -0.08}, {"atom": "Si102", "bonds_angstrom": {"H258": 1.47, "Si94": 2.322, "Si91": 2.326, "Si111": 2.34}, "bond_angles_degrees": [98.4, 101.8, 110.6, 110.6, 115.1, 118.5], "iao_charge": 0.09, "iao_charge_in_the_clean_stack": -0.01}, {"atom": "Si104", "bonds_angstrom": {"H259": 1.484, "Si113": 2.328, "Si95": 2.345, "Si93": 2.348}, "bond_angles_degrees": [98.2, 107.6, 110.9, 111.3, 113.7, 114.2], "iao_charge": 0.1, "iao_charge_in_the_clean_stack": 0.0}, {"atom": "Si128", "bonds_angstrom": {"H260": 1.474, "O238": 1.653, "Si119": 2.308, "Si131": 2.315}, "bond_angles_degrees": [102.8, 104.9, 106.8, 110.0, 114.4, 117.4], "iao_charge": 0.58, "iao_charge_in_the_clean_stack": 0.49}, {"atom": "Si168", "bonds_angstrom": {"H261": 1.493, "Si122": 2.332, "Si115": 2.359, "Si127": 2.403}, "bond_angles_degrees": [84.3, 103.0, 105.2, 115.8, 115.9, 122.6], "iao_charge": -0.11, "iao_charge_in_the_clean_stack": -0.21}], "distances_across_the_defect_angstrom": {"Si102–Si168": 3.87, "Si102–Si128": 3.9, "Si102–Si104": 4.11, "Si104–Si128": 4.14, "Si104–Si168": 4.36, "Si128–Si168": 4.43}, "new_bonds_angstrom": {"Si102–H258": 1.47, "Si104–H259": 1.48, "Si128–H260": 1.47, "Si168–H261": 1.49}, "largest_move_of_a_host_atom_angstrom": {"within 5 Å": 0.37, "beyond": 0.22}, "included_correction_for_periodic_images_eV": 0.0, "near_atoms_angstrom": {"H258": [-0.27, 0.53, -0.77], "H259": [0.1, -1.11, -0.11], "H260": [-1.15, 0.07, 0.63], "H261": [1.36, 0.53], "Si102": [-0.75, 1.79, -1.34], "Si104": [0.52, -2.11, -1.13], "Si168": [1.88, 1.16, 1.42], "Si128": [-2.24, 1.48], "Si122": [1.71, -0.56, 2.98], "O221": [0.28, -1.25, 3.27], "Si111": [-1.37, 3.29, 0.35], "Si95": [2.32, -1.3, -2.4], "Si131": [-1.14, -1.94, 2.86], "Si94": [1.16, 2.38, -2.53], "Si127": [0.69, 3.23, 1.64], "O238": [-2.91, 0.89, 2.18], "Si91": [-2.62, 1.09, -2.53], "Si93": [-1.34, -2.57, -2.48], "O255": [2.69, -1.7, 2.39], "Si113": [1.1, -3.83, 0.33], "Si115": [3.92, 1.26, 0.22], "Si119": [-3.88, -1.4, 0.15], "Si5": [-3.28, 2.34, 1.51], "Si105": [2.98, 2.95, -1.13], "Si106": [4.19, -0.7, -1.07]}}], "hydrogen's_vibrations_in_r²SCAN": {"charge": "0", "stretches_with_only_that_bond's_atoms_moving_per_cm": [{"bond": "Si168–H261", "length_angstrom": 1.491, "with_H": {"harmonic": 2181, "anharmonic_fundamental": 2113}, "with_D": {"harmonic": 1569, "anharmonic_fundamental": 1534}}], "harmonic_modes_of_its_H_with_all_other_atoms_held_per_cm": [542, 544, 572, 644, 654, 671, 714, 801, 2149, 2180, 2238, 2256], "their_zero_point_energy_eV": {"H": 0.866, "D": 0.612}}, "higher_forms_with_the_passivant": {"charge 0": {"r²SCAN": [{"eV_higher": 1.1, "net_spin_moment_mu_B": 0, "new_bonds_angstrom": {"Si91–H258": 1.48, "Si102–Si168": 2.43, "Si102–H261": 1.47, "Si104–H259": 1.49, "Si128–H260": 1.48}, "broken_bonds_angstrom": {"Si91–Si102": 3.59}}]}}, "run_times": ["r²SCAN relaxation in our DFT code, 29 runs (257 to 258 atoms): 65 to 490 s each on 16 vCPUs (AMD EPYC).", "search of the defect's forms with the learned potential PET-MAD, 6 runs (256 to 260 atoms): 248 to 525 s each on 16 vCPUs (AMD EPYC, Intel Xeon).", "r²SCAN single point with a search for lower states in our DFT code, 4 runs (257 to 258 atoms): 109 to 141 s each on 16 vCPUs (AMD EPYC).", "r²SCAN rough single points on the proposed forms in our DFT code, 12 runs (256 to 260 atoms): 64 to 192 s each on 16 vCPUs (AMD EPYC, AMD EPYC 9755, Intel Xeon 6975P-C, Intel Xeon Platinum 8259CL).", "r²SCAN relaxation in our DFT code, 99 runs (256 to 260 atoms): 11 to 33 s each on one H100.", "relaxations with a learned potential, and not DFT, 18 runs (256 to 260 atoms): 5 to 15 s each on one shared H100.", "r²SCAN single point with a search for lower states in our DFT code, 12 runs (256 to 260 atoms): 11 to 34 s each on one H100.", "HSE06 relaxation in our DFT code, 4 runs (257 to 258 atoms): 16 to 23 s each on one H200.", "HSE06 single point with a search for lower states in our DFT code, 4 runs (257 to 258 atoms): 32 to 42 s each on one H200.", "HSE06 relaxation in our DFT code, 9 runs (256 to 260 atoms): 15 to 29 s each on one H100.", "HSE06 single point with a search for lower states in our DFT code, 6 runs (256 to 260 atoms): 34 to 41 s each on one H100.", "HISS single point with a search for lower states in our DFT code, 6 runs (256 to 260 atoms): 48 to 58 s each on one H100.", "HISS single point with a search for lower states in our DFT code (257 atoms): 46 s on one H200.", "TASK single point with a search for lower states in our DFT code, 5 runs (256 atoms): 11 to 16 s each on one H100.", "TASK single point with a search for lower states in our DFT code (257 atoms): 122 s on 16 vCPUs (AMD EPYC).", "r²SCAN displacements of hydrogen in our DFT code (260 atoms): 1,340 s on 16 vCPUs (AMD EPYC 9755)."]}